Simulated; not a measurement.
{"formula": "Co(O2)F4", "space_group": "P-1", "property": "altermagnetism and spin splitting", "method": {"name": "r²SCAN+U+rVV10 (U = 2.3 eV on Co)", "program": "dft", "known_error": "Its classing of a given order agreed with a second analysis for all 137 antiferromagnets in our tests, so it is as sure as the calculated order and structure."}, "notes": ["These values belong to the calculated collinear order, which may well not be the real one, and another order would have others.", "The remaining notes are on the crystal's structure and ground state.", "r²SCAN+U+rVV10 can choose the wrong magnetic order, or give one to a crystal that really has none."], "caution": "The crystal's structure or ground state is in some doubt; see the notes after the results.", "structure": {"cell": {"a": 3.004, "b": 4.834, "c": 6.182, "alpha": 90.49, "beta": 96.51, "gamma": 104.91}, "sites": [["Co", "1a", 0, 0, 0], ["O", "2i", 0.4122, 0.3828, 0.4696], ["F", "2i", 0.0024, 0.1494, 0.7422], ["F", "2i", 0.3746, 0.7539, 0.9088]], "relaxed_in": "r²SCAN+U+rVV10 (U = 2.3 eV on Co)", "starting_structure": "a calculated one from the Alexandria database"}, "values": {"is_altermagnet": false, "largest_spin_moment_within_a_sphere_μB": 2.81}, "ground_state": {"method": "r²SCAN+U+rVV10", "program": "dft", "energy_above_hull_meV_per_atom": 0, "magnetic_order": "antiferromagnetic", "kind_of_order_is_decided_in_this_method": false}, "notes_on_the_results": {"notes": ["In the calculated order, spins are opposed in all of the Co–Co pairs at 3.00 Å. The real crystal's pattern can be another.", "It isn't an altermagnet, since a translation takes one spin's atoms to the other's, which makes the two spins' bands the same at every k-point. None of the orders that were searched is one.", "The remaining notes are on the crystal's structure and ground state.", "The magnetic order is undecided, since the lowest states are too close to rank with confidence.", "The crystal's O₂ or O₃ groups have unpaired electrons, which r²SCAN+U+rVV10 spreads into a band. The superoxides of K, Rb and Cs are really insulators (Kováčik et al., 2012, arXiv:1206.1423), and this crystal may well be one too."]}}